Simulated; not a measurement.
{"formula": "LaNiRh4Sn2", "space_group": "R-3m", "property": "magnetic ground state among collinear orders", "method": {"name": "r²SCAN", "program": "dft", "known_error": "On metals of V to Ni other than oxides and halides in our tests, it told rightly whether a magnet has a net moment or is an antiferromagnet in 82 of 96, made strong magnets' net moments 14% too large on average, and gave moments to 13 of 22 that have no magnetic order. Its competing phases and elements may have used any of our builds. Put on one zero, their energies agreed within 0.13 meV per atom in nine of ten, but about one magnetic run in fifty ended in another state."}, "notes": ["The moments are spins alone, and a site's is that within a sphere whose radius is about 0.4 of its atom's shortest bond.", "A label such as Rh1 counts that element's sites, in the structure's order.", "The values with spin–orbit coupling rest on a further run, with no atom moved and the spins started along c. All the others leave it out.", "Plain r²SCAN's moments in the antiferromagnetic metals that we tested were about right where the measured ones are large, but 1 to 2 μB too high where those are about 2 μB or less. Plain r²SCAN also gives moments, small or large, to many metals that have no magnetic order."], "caution": "Some of these results are doubtful; see the notes after them.", "structure": {"cell": {"a": 4.396, "c": 25.546}, "sites": [["La", "3a", 0, 0, 0], ["Ni", "3b", 0, 0, 0.5], ["Rh", "6c", 0, 0, 0.1321], ["Rh", "6c", 0, 0, 0.4026], ["Sn", "6c", 0, 0, 0.2366]], "relaxed_in": "r²SCAN", "starting_structure": "a calculated one from the Alexandria database"}, "values": {"magnetic_order": "antiferromagnetic", "kind_of_order_is_decided_in_this_method": true, "net_moment_μB_per_formula_unit": 0.0, "site_moments_μB": {"Ni": [0.88, -0.88], "Rh1": [0.15, -0.15], "Rh2": [0.04, -0.04]}, "with_spin_orbit": {"sizes_of_spin_moments_μB": {"Ni": 0.88}}, "without_it_on_the_same_k_points": {"sizes_of_spin_moments_μB": {"Ni": 0.89}}, "list_of_orders": [{"order": "the ground state's order (spins opposed in none of the Ni–Ni pairs at 4.40 Å and all at 8.85 Å)", "energy_meV_per_magnetic_atom": -7.7}, {"order": "parallel spins", "energy_meV_per_magnetic_atom": 0}, {"order": "spins opposed in 2/3 of the Ni–Ni pairs at 4.40 Å and 2/3 at 8.85 Å", "energy_meV_per_magnetic_atom": 16.3}, {"order": "spins opposed in 2/3 of the Ni–Ni pairs at 4.40 Å and half at 8.85 Å", "energy_meV_per_magnetic_atom": 16.5}]}, "ground_state": {"method": "r²SCAN", "program": "dft", "energy_above_hull_meV_per_atom": 64}, "notes_on_the_results": {"notes": ["By their coarse meshes of k-points, the list's energies can be several meV off.", "Spins are parallel out to 8.79 Å, and opposed in all of the Ni–Ni pairs at 8.89 Å and in all at 9.91 Å. The spins form alternating (001) layers, 8.5 Å apart.", "This is the lowest state found from six collinear starts. The list's distances and energies, per Ni, are from rougher runs with fewer k-points, on the structure relaxed from parallel spins. With the two compared states relaxed and with the full k-points, this state lies 8.8 meV per Ni below parallel spins. The list leaves out further states, from +19.8 up."]}}